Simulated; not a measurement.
{"formula": "TaPd4Au3", "space_group": "C2/m", "property": "Bader charges", "method": {"name": "r²SCAN, with Bader's analysis of the density", "program": "our DFT code", "known_error": "In our tests on over 100 crystals, our DFT code's and VASP's mean charges of an element differed by 0.01 e in the median, and by about 0.3 e at most, in perchlorates, where our DFT code's match a calculation with all the electrons."}, "notes": ["Sites are numbered by element in the order of the structure's list, and are given only where an element's atoms differ by 0.05 e or more.", "A Bader charge is not an oxidation state: in a salt it's usually smaller, and in an alloy it also counts how the atoms share the space.", "Our own script averages the atoms' charges, and gives any maximum of the density on a bond between two like atoms of a non-metal or metalloid to those atoms.", "Electrons between the atoms, as in an electride, count as an atom's unless the density has a maximum there.", "The values leave out spin–orbit coupling."], "values": {"mean_charges_e": {"Ta": 1.7, "Pd": -0.18, "Au": -0.32}, "charges_of_unlike_sites_e": {"Pd1": -0.08, "Pd2": -0.29, "Au1": -0.17, "Au2": -0.4}, "mean_basin_volumes_Å3": {"Ta": 12.9, "Pd": 15.5, "Au": 17.7}}, "structure": {"cell": {"a": 8.878, "b": 4.015, "c": 8.088, "beta": 117.51}, "sites": [["Ta", "2a", 0, 0, 0], ["Pd", "4i", 0.2437, 0, 0.3657], ["Pd", "4i", 0.2527, 0, 0.879], ["Au", "2c", 0, 0, 0.5], ["Au", "4i", 0.4986, 0, 0.7545]], "relaxed_in": "r²SCAN", "starting_structure": "a calculated one from the Alexandria database"}, "ground_state": {"method": "r²SCAN", "program": "our DFT code", "energy_above_hull_meV_per_atom": 9, "magnetic_order": "none"}, "run_times": {"this_property": ["Our DFT code, r²SCAN single point with Bader charges (8 atoms, 720 k-points): 15 s on 16 vCPUs (AMD EPYC)."]}}